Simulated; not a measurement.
{"material": "amorphous SiSnO₄ on Ge", "family": "amorphous insulators on silicon, germanium and other cubic channels", "design": {"channel": "Ge", "host": "Si", "guest": "Sn", "share": 0.5, "nitrogen": 0}, "what": "one periodic stack of amorphous SiSnO₄ and Ge(001), with two interfaces", "formula": "Sn23Ge88O108Si23", "method": "A stack is periodic, with two abrupt interfaces on Ge(001), and has no native oxide, interlayer, hydrogen or fixed charge. The insulator has just enough extra anions to take the electrons of the faces' cut bonds. The insulator was melted and quenched between the faces by the learned potential PET-MAD, with every mass set to 25 u, under restraints that keep the channel whole, its back bonds free of anions, the anions apart and the film unpolarised. Then r²SCAN relaxed it for up to about eight steps at one k-point, with the channel's inner planes held, and lined up the two sides by the potentials at their atoms. The insulator's edges are medians over 6 cells of the glass alone, which PET-MAD quenched and r²SCAN relaxed. They are from PBE0 with 1/ε∞ of exact exchange, in one snapshot of PET-MAD's zero-point and 300 K vibrations. The channel's edges are HSE06's at r²SCAN's lattice, with the valence edge raised as spin–orbit coupling raises r²SCAN's. The code is our DFT code, but for the channel's lattice and spin–orbit shift and the glass's ε∞, which are VASP's.", "check_against_measurements": {"summary": "This method failed its check, against internal photoemission from one group on 12 channels and photoemission from seven groups on silicon. Between channels, a change in the insulator's conduction edge over the channel's valence edge was 0.68 eV off (root mean square), where 0.5 was allowed and predicting no change gives 0.70. A change of insulator was 0.69 eV off for electrons, against 0.64, and 0.87 for holes, against 0.92. Without silica, both were about twice as far off as predicting no change. Against internal photoemission, the conduction edges of insulators other than silica lay 0.5 eV too low on silicon, on average, and 0.5 eV too high on germanium. Barriers for holes were 0.7 eV too high on average, and Al₂O₃'s and HfO₂'s on silicon 0.9 to 2.3 eV too high. Nine of the alloy channels weren't compared, SiGe among them. The channel's gap, which the barrier for electrons subtracts, is unchecked, as are the density, the permittivity and the bonds.", "properties": {}}, "caveats": ["The potential feels no long-range field, and it sets where the ions near the interface end up, and so the interface's dipole. Melting eight pairs again in r²SCAN moved their mean barriers by up to 0.7 eV, and the standard errors leave that out.", "A stack has a gap if r²SCAN gives it over 0.3 eV at its one k-point. The others are averaged in, and the mean is unsound if they are the majority.", "By our own rule, a cell is partly crystallised if its cations' strongest Bragg peak is over half a perfect crystal's. Glassy ones have 0.15 to 0.4 of it, and some lie between.", "The hybrid's gaps of these glasses can miss those of real films by about 2 eV either way. Silica's is 9.9 eV against a measured 8.9 (Afanas'ev and Stesmans, 2000)."], "this_stack": {"electron_barrier_ev": null, "hole_barrier_ev": null, "r2scan_gap_at_one_k_point_ev": 0.239}, "mean_of_all_stacks": {"electron_barrier_ev": null, "hole_barrier_ev": null, "percent_with_a_gap": 30.0}, "partly_crystallised": false, "strongest_bragg_peak_of_the_cations": 0.178, "mean_atom_of_the_channel_faces": {"bonds_to_insulator_anions": 2.375, "bonds_to_insulator_cations": 0.0, "bonds_along_the_face": 0.0, "share_with_under_four_bonds": 0.0}, "largest_force_left_ev_angstrom": 0.377, "quench_ps": 13.8, "structure_from_learned_potential": {"lattice_angstrom": [[11.361, 0.0, 0.0], [0.0, 11.361, 0.0], [0.0, 0.0, 33.611]], "sites_fractional": [["Ge", 0.0301, 0.0083, 0.4194], ["Ge", 0.2393, 0.2314, 0.4297], ["Ge", 0.993, 0.5026, 0.4078], ["Ge", 0.2845, 0.7872, 0.4282], ["Ge", 0.5166, 0.9893, 0.4334], ["Ge", 0.7139, 0.2243, 0.4263], ["Ge", 0.5462, 0.4937, 0.4235], ["Ge", 0.7684, 0.7785, 0.4202], ["Ge", 0.1427, 0.3736, 0.3809], ["Ge", 0.3845, 0.1193, 0.386], ["Ge", 0.1407, 0.8702, 0.3789], ["Ge", 0.3961, 0.6313, 0.3887], ["Ge", 0.6293, 0.36, 0.3753], ["Ge", 0.875, 0.126, 0.3855], ["Ge", 0.6259, 0.8865, 0.3795], ["Ge", 0.8635, 0.6351, 0.3739], ["Ge", 0.0023, 0.2526, 0.3408], ["Ge", 0.2571, 0.0058, 0.3391], ["Ge", 0.0035, 0.7547, 0.3376], ["Ge", 0.2629, 0.5087, 0.3414], ["Ge", 0.4923, 0.244, 0.3381], ["Ge", 0.7545, 0.0069, 0.3389], ["Ge", 0.5036, 0.7531, 0.3399], ["Ge", 0.7462, 0.4974, 0.3361], ["Ge", 0.125, 0.125, 0.2958], ["Ge", 0.375, 0.375, 0.2958], ["Ge", 0.125, 0.625, 0.2958], ["Ge", 0.375, 0.875, 0.2958], ["Ge", 0.625, 0.125, 0.2958], ["Ge", 0.875, 0.375, 0.2958], ["Ge", 0.625, 0.625, 0.2958], ["Ge", 0.875, 0.875, 0.2958], ["Ge", 0.0, 0.0, 0.2535], ["Ge", 0.25, 0.25, 0.2535], ["Ge", 0.0, 0.5, 0.2535], ["Ge", 0.25, 0.75, 0.2535], ["Ge", 0.5, 0.0, 0.2535], ["Ge", 0.75, 0.25, 0.2535], ["Ge", 0.5, 0.5, 0.2535], ["Ge", 0.75, 0.75, 0.2535], ["Ge", 0.125, 0.375, 0.2113], ["Ge", 0.375, 0.125, 0.2113], ["Ge", 0.125, 0.875, 0.2113], ["Ge", 0.375, 0.625, 0.2113], ["Ge", 0.625, 0.375, 0.2113], ["Ge", 0.875, 0.125, 0.2113], ["Ge", 0.625, 0.875, 0.2113], ["Ge", 0.875, 0.625, 0.2113], ["Ge", 0.0, 0.25, 0.169], ["Ge", 0.25, 0.0, 0.169], ["Ge", 0.0, 0.75, 0.169], ["Ge", 0.25, 0.5, 0.169], ["Ge", 0.5, 0.25, 0.169], ["Ge", 0.75, 0.0, 0.169], ["Ge", 0.5, 0.75, 0.169], ["Ge", 0.75, 0.5, 0.169], ["Ge", 0.125, 0.125, 0.1268], ["Ge", 0.375, 0.375, 0.1268], ["Ge", 0.125, 0.625, 0.1268], ["Ge", 0.375, 0.875, 0.1268], ["Ge", 0.625, 0.125, 0.1268], ["Ge", 0.875, 0.375, 0.1268], ["Ge", 0.625, 0.625, 0.1268], ["Ge", 0.875, 0.875, 0.1268], ["Ge", 0.0038, 0.9971, 0.0853], ["Ge", 0.2572, 0.2486, 0.0834], ["Ge", 0.0065, 0.4931, 0.0838], ["Ge", 0.2522, 0.7476, 0.0835], ["Ge", 0.5113, 0.9937, 0.0831], ["Ge", 0.7528, 0.2477, 0.0825], ["Ge", 0.5037, 0.4946, 0.0822], ["Ge", 0.7459, 0.7551, 0.0862], ["Ge", 0.1448, 0.3816, 0.0399], ["Ge", 0.3898, 0.1223, 0.0423], ["Ge", 0.1323, 0.8777, 0.0433], ["Ge", 0.3779, 0.6263, 0.0401], ["Ge", 0.6153, 0.3543, 0.0384], ["Ge", 0.8874, 0.1215, 0.0417], ["Ge", 0.6114, 0.848, 0.0381], ["Ge", 0.8685, 0.6212, 0.0492], ["Ge", 0.0474, 0.2196, 0.0017], ["Ge", 0.256, 0.0033, 0.0001], ["Ge", 0.9916, 0.7514, 0.0078], ["Ge", 0.2869, 0.4913, 0.9849], ["Ge", 0.4591, 0.2455, 0.9825], ["Ge", 0.769, 0.9717, 0.0037], ["Ge", 0.4895, 0.6735, 0.9773], ["Ge", 0.7305, 0.5122, 0.0064], ["O", 0.6919, 0.8589, 0.5431], ["Sn", 0.8263, 0.8717, 0.58], ["Sn", 0.8988, 0.0458, 0.6704], ["O", 0.144, 0.7245, 0.7809], ["Si", 0.0146, 0.9768, 0.7491], ["O", 0.5123, 0.5795, 0.6149], ["O", 0.461, 0.8348, 0.6604], ["Si", 0.0456, 0.2895, 0.6744], ["O", 0.6884, 0.7702, 0.4658], ["O", 0.4938, 0.5757, 0.5188], ["O", 0.9969, 0.2924, 0.9596], ["Si", 0.7031, 0.0201, 0.9141], ["O", 0.4192, 0.7659, 0.873], ["Sn", 0.5916, 0.5811, 0.8569], ["O", 0.9107, 0.743, 0.4949], ["Si", 0.5263, 0.8718, 0.6203], ["Si", 0.7902, 0.4421, 0.4625], ["O", 0.3052, 0.2028, 0.5861], ["O", 0.4149, 0.3207, 0.8048], ["Si", 0.678, 0.886, 0.496], ["O", 0.2855, 0.3203, 0.7285], ["O", 0.1764, 0.5035, 0.7609], ["Sn", 0.7603, 0.3864, 0.6583], ["O", 0.0726, 0.667, 0.9722], ["O", 0.143, 0.296, 0.7907], ["Sn", 0.4714, 0.2297, 0.7589], ["Si", 0.4097, 0.5341, 0.6449], ["O", 0.7171, 0.0483, 0.9619], ["O", 0.0237, 0.5894, 0.6312], ["Si", 0.1641, 0.3639, 0.7497], ["O", 0.4952, 0.8299, 0.7564], ["Sn", 0.2963, 0.5523, 0.8882], ["O", 0.0494, 0.1455, 0.6704], ["O", 0.1485, 0.0198, 0.7586], ["O", 0.9484, 0.0697, 0.8444], ["O", 0.3752, 0.3859, 0.5358], ["Sn", 0.4338, 0.6473, 0.5683], ["Sn", 0.1943, 0.9721, 0.6788], ["O", 0.53, 0.7975, 0.9512], ["O", 0.3819, 0.5858, 0.9493], ["Sn", 0.1431, 0.4804, 0.613], ["O", 0.6731, 0.8469, 0.6294], ["Sn", 0.3215, 0.036, 0.5976], ["O", 0.9342, 0.3403, 0.6515], ["O", 0.7926, 0.6703, 0.7767], ["O", 0.2654, 0.9765, 0.5431], ["Si", 0.0508, 0.792, 0.8089], ["O", 0.7647, 0.1276, 0.8895], ["O", 0.9731, 0.6867, 0.8273], ["O", 0.4492, 0.4818, 0.873], ["Si", 0.7384, 0.803, 0.6729], ["Sn", 0.4264, 0.8914, 0.9159], ["O", 0.3526, 0.6645, 0.7616], ["O", 0.5581, 0.9522, 0.4833], ["O", 0.7968, 0.9633, 0.4862], ["O", 0.8922, 0.9934, 0.6143], ["O", 0.6536, 0.7395, 0.705], ["O", 0.1673, 0.343, 0.6526], ["O", 0.7871, 0.9031, 0.9076], ["Si", 0.969, 0.6143, 0.4909], ["O", 0.89, 0.8599, 0.9774], ["O", 0.2892, 0.6135, 0.8279], ["O", 0.7988, 0.5214, 0.6213], ["Sn", 0.098, 0.0235, 0.8705], ["O", 0.2611, 0.2693, 0.4784], ["O", 0.5687, 0.699, 0.8132], ["O", 0.6344, 0.5906, 0.9139], ["O", 0.3025, 0.104, 0.6623], ["Sn", 0.5534, 0.2954, 0.8838], ["Si", 0.9124, 0.8696, 0.9269], ["O", 0.2148, 0.7563, 0.474], ["O", 0.3687, 0.2301, 0.8793], ["O", 0.7734, 0.6388, 0.8563], ["O", 0.788, 0.921, 0.6945], ["O", 0.9016, 0.8584, 0.4324], ["Si", 0.2621, 0.0269, 0.7889], ["O", 0.1037, 0.8692, 0.8442], ["Si", 0.2164, 0.6472, 0.5064], ["O", 0.0883, 0.1788, 0.5332], ["O", 0.8814, 0.7105, 0.5832], ["O", 0.1375, 0.1001, 0.9852], ["O", 0.039, 0.9635, 0.4731], ["O", 0.773, 0.1526, 0.6904], ["O", 0.1617, 0.1742, 0.9029], ["Sn", 0.4091, 0.7556, 0.7096], ["O", 0.414, 0.393, 0.6441], ["O", 0.8667, 0.5135, 0.4959], ["O", 0.1939, 0.4074, 0.8668], ["O", 0.4693, 0.4187, 0.4609], ["O", 0.3069, 0.9057, 0.8068], ["O", 0.5585, 0.2841, 0.9459], ["O", 0.9651, 0.2714, 0.8776], ["Si", 0.8538, 0.6191, 0.816], ["O", 0.2635, 0.8495, 0.7114], ["O", 0.2105, 0.4516, 0.9397], ["O", 0.4131, 0.5931, 0.6883], ["O", 0.3545, 0.1553, 0.9533], ["Si", 0.9181, 0.8835, 0.4848], ["O", 0.4844, 0.8048, 0.5807], ["O", 0.6477, 0.4466, 0.8217], ["O", 0.3789, 0.3721, 0.9976], ["O", 0.5913, 0.1349, 0.4359], ["Sn", 0.4061, 0.7689, 0.8114], ["O", 0.976, 0.8707, 0.7775], ["O", 0.2778, 0.6856, 0.5471], ["O", 0.1921, 0.9392, 0.6216], ["O", 0.9178, 0.0789, 0.7474], ["O", 0.2131, 0.1032, 0.8282], ["Si", 0.7762, 0.3927, 0.8338], ["O", 0.2887, 0.5736, 0.6203], ["O", 0.8761, 0.4775, 0.8131], ["Sn", 0.7394, 0.0771, 0.7437], ["Sn", 0.2333, 0.2811, 0.5392], ["Si", 0.871, 0.1795, 0.8603], ["Si", 0.0549, 0.6455, 0.9244], ["O", 0.6272, 0.6243, 0.9949], ["Si", 0.2325, 0.6152, 0.7824], ["Sn", 0.3424, 0.2694, 0.6747], ["O", 0.1314, 0.406, 0.5624], ["O", 0.1742, 0.6707, 0.9009], ["Sn", 0.2658, 0.2811, 0.8314], ["O", 0.8833, 0.4061, 0.427], ["O", 0.6866, 0.5305, 0.446], ["Sn", 0.0772, 0.3511, 0.9115], ["O", 0.4939, 0.2372, 0.702], ["O", 0.8471, 0.7212, 0.6591], ["O", 0.0287, 0.939, 0.7005], ["O", 0.8303, 0.507, 0.9669], ["O", 0.7347, 0.3114, 0.4709], ["O", 0.031, 0.5973, 0.4472], ["O", 0.3212, 0.9054, 0.9665], ["Sn", 0.6648, 0.7805, 0.764], ["O", 0.5662, 0.9997, 0.9026], ["O", 0.0547, 0.3377, 0.72], ["O", 0.9927, 0.5209, 0.9101], ["O", 0.0208, 0.955, 0.9194], ["O", 0.9552, 0.9172, 0.5366], ["O", 0.3012, 0.0044, 0.8941], ["O", 0.9397, 0.7318, 0.9146], ["O", 0.7151, 0.9387, 0.7777], ["O", 0.0822, 0.612, 0.5196], ["O", 0.7755, 0.4031, 0.8825], ["Sn", 0.8054, 0.5516, 0.9111], ["Si", 0.4065, 0.4745, 0.5005], ["Sn", 0.1034, 0.0116, 0.5312], ["O", 0.3625, 0.0964, 0.7663], ["Si", 0.8877, 0.6299, 0.6232], ["O", 0.6321, 0.1817, 0.7718], ["O", 0.1174, 0.1353, 0.4278], ["O", 0.8021, 0.2542, 0.8252], ["Si", 0.3015, 0.1408, 0.9096], ["O", 0.4905, 0.0075, 0.6099], ["O", 0.3718, 0.9136, 0.4365], ["O", 0.2856, 0.54, 0.4843]]}, "structure_after_r2scan": {"lattice_angstrom": [[11.361, 0.0, 0.0], [0.0, 11.361, 0.0], [0.0, 0.0, 33.611]], "sites_fractional": [["Ge", 0.0248, 0.0088, 0.4185], ["Ge", 0.2327, 0.2333, 0.4335], ["Ge", 0.9868, 0.5038, 0.4096], ["Ge", 0.2788, 0.778, 0.4284], ["Ge", 0.5082, 0.9896, 0.4315], ["Ge", 0.7125, 0.2259, 0.4267], ["Ge", 0.536, 0.4883, 0.4244], ["Ge", 0.7634, 0.7786, 0.4197], ["Ge", 0.1384, 0.376, 0.3822], ["Ge", 0.3768, 0.1225, 0.3864], ["Ge", 0.1355, 0.8658, 0.3801], ["Ge", 0.3934, 0.6275, 0.3887], ["Ge", 0.6248, 0.3596, 0.3762], ["Ge", 0.872, 0.1285, 0.3855], ["Ge", 0.6229, 0.8864, 0.3783], ["Ge", 0.8608, 0.6346, 0.3737], ["Ge", 0.0017, 0.252, 0.3413], ["Ge", 0.2537, 0.0027, 0.3401], ["Ge", 0.0011, 0.7536, 0.3374], ["Ge", 0.2618, 0.5063, 0.3416], ["Ge", 0.4908, 0.2418, 0.3383], ["Ge", 0.7542, 0.0072, 0.339], ["Ge", 0.5012, 0.7508, 0.34], ["Ge", 0.7435, 0.4953, 0.3368], ["Ge", 0.125, 0.125, 0.2958], ["Ge", 0.375, 0.375, 0.2958], ["Ge", 0.125, 0.625, 0.2958], ["Ge", 0.375, 0.875, 0.2958], ["Ge", 0.625, 0.125, 0.2958], ["Ge", 0.875, 0.375, 0.2958], ["Ge", 0.625, 0.625, 0.2958], ["Ge", 0.875, 0.875, 0.2958], ["Ge", 0.0, 0.0, 0.2535], ["Ge", 0.25, 0.25, 0.2535], ["Ge", 0.0, 0.5, 0.2535], ["Ge", 0.25, 0.75, 0.2535], ["Ge", 0.5, 0.0, 0.2535], ["Ge", 0.75, 0.25, 0.2535], ["Ge", 0.5, 0.5, 0.2535], ["Ge", 0.75, 0.75, 0.2535], ["Ge", 0.125, 0.375, 0.2113], ["Ge", 0.375, 0.125, 0.2113], ["Ge", 0.125, 0.875, 0.2113], ["Ge", 0.375, 0.625, 0.2113], ["Ge", 0.625, 0.375, 0.2113], ["Ge", 0.875, 0.125, 0.2113], ["Ge", 0.625, 0.875, 0.2113], ["Ge", 0.875, 0.625, 0.2113], ["Ge", 0.0, 0.25, 0.169], ["Ge", 0.25, 0.0, 0.169], ["Ge", 0.0, 0.75, 0.169], ["Ge", 0.25, 0.5, 0.169], ["Ge", 0.5, 0.25, 0.169], ["Ge", 0.75, 0.0, 0.169], ["Ge", 0.5, 0.75, 0.169], ["Ge", 0.75, 0.5, 0.169], ["Ge", 0.125, 0.125, 0.1268], ["Ge", 0.375, 0.375, 0.1268], ["Ge", 0.125, 0.625, 0.1268], ["Ge", 0.375, 0.875, 0.1268], ["Ge", 0.625, 0.125, 0.1268], ["Ge", 0.875, 0.375, 0.1268], ["Ge", 0.625, 0.625, 0.1268], ["Ge", 0.875, 0.875, 0.1268], ["Ge", 0.0004, 0.9963, 0.0851], ["Ge", 0.2565, 0.2517, 0.0828], ["Ge", 0.9997, 0.4997, 0.0832], ["Ge", 0.2543, 0.7447, 0.0847], ["Ge", 0.5041, 0.9972, 0.0831], ["Ge", 0.7482, 0.2502, 0.0833], ["Ge", 0.5008, 0.4989, 0.0836], ["Ge", 0.7426, 0.7537, 0.0867], ["Ge", 0.1316, 0.3777, 0.0394], ["Ge", 0.3755, 0.1169, 0.0398], ["Ge", 0.1206, 0.8647, 0.0439], ["Ge", 0.3986, 0.6467, 0.0398], ["Ge", 0.6001, 0.3474, 0.0403], ["Ge", 0.8696, 0.1121, 0.0423], ["Ge", 0.582, 0.8287, 0.0433], ["Ge", 0.8524, 0.6167, 0.0461], ["Ge", 0.0272, 0.2136, 0.0022], ["Ge", 0.2328, 0.9973, 0.0018], ["Ge", 0.9738, 0.7466, 0.0066], ["Ge", 0.2703, 0.4784, 0.9815], ["Ge", 0.4371, 0.2323, 0.9792], ["Ge", 0.7406, 0.9562, 0.0054], ["Ge", 0.5024, 0.6346, 0.9504], ["Ge", 0.7055, 0.5036, 0.0067], ["O", 0.6751, 0.8593, 0.5418], ["Sn", 0.8118, 0.8758, 0.5769], ["Sn", 0.8567, 0.0479, 0.6697], ["O", 0.0973, 0.6947, 0.7793], ["Si", 0.9754, 0.9664, 0.7461], ["O", 0.4695, 0.5749, 0.6149], ["O", 0.419, 0.8285, 0.6596], ["Si", 0.9921, 0.2949, 0.6718], ["O", 0.6819, 0.7703, 0.4652], ["O", 0.4846, 0.5664, 0.5179], ["O", 0.9758, 0.2875, 0.9603], ["Si", 0.6734, 0.0093, 0.9157], ["O", 0.3803, 0.7718, 0.8713], ["Sn", 0.555, 0.5463, 0.8503], ["O", 0.9028, 0.7477, 0.4957], ["Si", 0.4967, 0.8692, 0.6221], ["Si", 0.781, 0.4425, 0.4638], ["O", 0.2794, 0.2029, 0.5976], ["O", 0.3686, 0.3095, 0.795], ["Si", 0.6665, 0.8867, 0.4944], ["O", 0.2357, 0.2918, 0.7204], ["O", 0.1577, 0.4818, 0.7588], ["Sn", 0.7052, 0.3787, 0.642], ["O", 0.0441, 0.6584, 0.9692], ["O", 0.1029, 0.2767, 0.7859], ["Sn", 0.4181, 0.2175, 0.7479], ["Si", 0.3662, 0.5393, 0.6463], ["O", 0.6884, 0.034, 0.9633], ["O", 0.9826, 0.5804, 0.632], ["Si", 0.1254, 0.3471, 0.7453], ["O", 0.459, 0.8218, 0.7572], ["Sn", 0.2581, 0.5301, 0.8848], ["O", 0.9973, 0.1525, 0.668], ["O", 0.1094, 0.0073, 0.7551], ["O", 0.9251, 0.069, 0.8471], ["O", 0.3752, 0.3696, 0.537], ["Sn", 0.4298, 0.6497, 0.5652], ["Sn", 0.1564, 0.9397, 0.6756], ["O", 0.5041, 0.7855, 0.947], ["O", 0.3572, 0.5746, 0.9438], ["Sn", 0.1186, 0.4918, 0.6155], ["O", 0.6381, 0.8437, 0.6323], ["Sn", 0.291, 0.0271, 0.6015], ["O", 0.8788, 0.3478, 0.6509], ["O", 0.7476, 0.652, 0.7762], ["O", 0.2498, 0.9954, 0.5437], ["Si", 0.0113, 0.776, 0.8056], ["O", 0.7321, 0.1177, 0.8901], ["O", 0.9264, 0.6794, 0.8262], ["O", 0.4119, 0.4643, 0.8687], ["Si", 0.7044, 0.7996, 0.6741], ["Sn", 0.3944, 0.8873, 0.9156], ["O", 0.3165, 0.6559, 0.7609], ["O", 0.5463, 0.9505, 0.4816], ["O", 0.7855, 0.965, 0.4861], ["O", 0.8511, 0.0001, 0.6134], ["O", 0.6188, 0.7358, 0.706], ["O", 0.1144, 0.3406, 0.6486], ["O", 0.7569, 0.8938, 0.9077], ["Si", 0.9583, 0.6176, 0.4919], ["O", 0.867, 0.8506, 0.9767], ["O", 0.2553, 0.6028, 0.8266], ["O", 0.7517, 0.5345, 0.6181], ["Sn", 0.0734, 0.0037, 0.869], ["O", 0.242, 0.2511, 0.4842], ["O", 0.5291, 0.6821, 0.8132], ["O", 0.5916, 0.5775, 0.911], ["O", 0.2566, 0.0794, 0.6636], ["Sn", 0.5285, 0.2414, 0.8806], ["Si", 0.8826, 0.8569, 0.9264], ["O", 0.2158, 0.7468, 0.4758], ["O", 0.3299, 0.215, 0.8744], ["O", 0.7316, 0.6177, 0.8555], ["O", 0.7526, 0.9184, 0.6957], ["O", 0.8947, 0.8616, 0.4328], ["Si", 0.2237, 0.0115, 0.7848], ["O", 0.0641, 0.8531, 0.8409], ["Si", 0.2058, 0.6386, 0.5081], ["O", 0.073, 0.1888, 0.5422], ["O", 0.8606, 0.7158, 0.5844], ["O", 0.1154, 0.0933, 0.9856], ["O", 0.0291, 0.9699, 0.4738], ["O", 0.7289, 0.1481, 0.6901], ["O", 0.1213, 0.1673, 0.9004], ["Sn", 0.3778, 0.7444, 0.7096], ["O", 0.3446, 0.4017, 0.6394], ["O", 0.8556, 0.5174, 0.4971], ["O", 0.1549, 0.3912, 0.8618], ["O", 0.4545, 0.4103, 0.4608], ["O", 0.2603, 0.8865, 0.8019], ["O", 0.5398, 0.2515, 0.9415], ["O", 0.9083, 0.281, 0.8807], ["Si", 0.8139, 0.6034, 0.8147], ["O", 0.2214, 0.8205, 0.7094], ["O", 0.1911, 0.4316, 0.9353], ["O", 0.4017, 0.5826, 0.6903], ["O", 0.3187, 0.1607, 0.95], ["Si", 0.9079, 0.8873, 0.4842], ["O", 0.4675, 0.8076, 0.5799], ["O", 0.6118, 0.4271, 0.8105], ["O", 0.3794, 0.3725, 0.9918], ["O", 0.5985, 0.1268, 0.435], ["Sn", 0.3678, 0.7579, 0.8112], ["O", 0.941, 0.8549, 0.773], ["O", 0.2668, 0.6737, 0.5496], ["O", 0.158, 0.9197, 0.6175], ["O", 0.8772, 0.0674, 0.7467], ["O", 0.1784, 0.087, 0.8248], ["Si", 0.7341, 0.3738, 0.8281], ["O", 0.24, 0.6004, 0.6339], ["O", 0.8399, 0.4617, 0.8129], ["Sn", 0.6977, 0.0654, 0.7421], ["Sn", 0.2241, 0.2835, 0.5452], ["Si", 0.8389, 0.1719, 0.8613], ["Si", 0.0199, 0.6346, 0.9221], ["O", 0.5883, 0.6018, 0.992], ["Si", 0.1996, 0.5983, 0.7806], ["Sn", 0.2887, 0.2556, 0.6628], ["O", 0.1371, 0.4231, 0.5639], ["O", 0.1391, 0.6517, 0.8978], ["Sn", 0.2294, 0.2655, 0.8259], ["O", 0.876, 0.409, 0.4287], ["O", 0.6743, 0.5275, 0.4477], ["Sn", 0.0467, 0.3373, 0.9097], ["O", 0.442, 0.2282, 0.6908], ["O", 0.8151, 0.72, 0.6606], ["O", 0.9892, 0.9352, 0.6968], ["O", 0.7884, 0.485, 0.9627], ["O", 0.7302, 0.3102, 0.4724], ["O", 0.0231, 0.5994, 0.449], ["O", 0.3038, 0.9074, 0.9665], ["Sn", 0.627, 0.7709, 0.765], ["O", 0.5347, 0.9982, 0.9033], ["O", 0.0091, 0.3424, 0.7173], ["O", 0.9585, 0.5075, 0.9085], ["O", 0.9944, 0.9371, 0.9175], ["O", 0.9432, 0.9236, 0.5368], ["O", 0.2564, 0.9968, 0.8945], ["O", 0.904, 0.719, 0.913], ["O", 0.6791, 0.9288, 0.7782], ["O", 0.0697, 0.6144, 0.5214], ["O", 0.7052, 0.3956, 0.8768], ["Sn", 0.7734, 0.5276, 0.9078], ["Si", 0.3959, 0.4625, 0.5015], ["Sn", 0.087, 0.0246, 0.5302], ["O", 0.3272, 0.0757, 0.7622], ["Si", 0.8519, 0.6317, 0.6236], ["O", 0.5787, 0.1688, 0.7645], ["O", 0.117, 0.1321, 0.4262], ["O", 0.7671, 0.2356, 0.8238], ["Si", 0.2614, 0.1366, 0.9077], ["O", 0.4601, 0.0051, 0.6126], ["O", 0.368, 0.9036, 0.4336], ["O", 0.2703, 0.5243, 0.4883]]}, "definitions": "The barrier for holes is the channel's valence edge less the insulator's, and that for electrons is the insulator's conduction edge less the channel's. By our own rule, the glass's valence edge passes over one filled level for every 20 anions, which in oxides usually puts it 0.2 to 0.7 eV under the highest, and with nitrogen can put it further. Its conduction edge passes over up to as many empty levels that are spread over fewer than ten atoms.", "notes_on_the_results": {"why_null": "Most of this design's stacks have no gap, so charge can cross their interfaces and pin the line-up. The mean barriers are left null, as are those of each stack with no gap."}, "run_times": ["r²SCAN and HSE06 on the channel's crystal in our DFT code (8 atoms): 44 s on 16 vCPUs (Intel Xeon).", "melt, quench and vibrations of the glass with PET-MAD, 6 runs (114 atoms): 2,376 to 2,597 s each on 4 vCPUs (AMD EPYC).", "r²SCAN relaxation of the glass in our DFT code, 6 runs (114 atoms): 171 to 1,532 s each on 16 vCPUs (AMD EPYC, Intel Xeon).", "levels of the glass in our DFT code, once with HSE06 and twice with dielectric-dependent PBE0, 6 runs (114 atoms): 334 to 746 s each on 16 vCPUs (AMD EPYC, Intel Xeon).", "melt and quench of the insulator on the channel with PET-MAD, 10 runs (242 atoms): 698 to 1,727 s each on 16 vCPUs (AMD EPYC, Intel Xeon).", "r²SCAN relaxation of the stack in our DFT code, 10 runs (242 atoms): 333 to 1,221 s each on 16 vCPUs (AMD EPYC, Intel Xeon)."]}